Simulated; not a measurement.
{"formula": "CuMg6CoO8", "space_group": "P4/mmm", "property": "magnetic ordering temperature, exchange couplings and magnons", "method": {"name": "r²SCAN linear response, with a classical Monte Carlo", "program": "The DFT code and UppASD 6.0.2"}, "notes": ["These values belong to the calculated collinear order, which may well not be the real one, and another order would have others.", "The spins are turned slightly, with all the electrons free to relax, and the energy is mapped on E = −Σ J e·e over pairs of unit vectors, so a positive J favours parallel spins.", "The response leaves out the U with which the crystal was relaxed.", "The model leaves out anisotropy, which can hold a collinear order against a small gain.", "The Curie–Weiss temperature is much rougher than an ordering temperature, and can have the wrong sign where couplings compete.", "A coupling's neighbours are the number of such pairs that an atom of its first site has, on average.", "The remaining notes are on the crystal's structure and ground state.", "r²SCAN binds monovalent Cu in oxides too weakly against divalent Cu and the metal, by about 0.1 eV for each Cu atom in our test against measurement. So it makes Cu₂O unstable against CuO and Cu, though the real one is stable.", "r²SCAN+U can choose the wrong magnetic order, or give one to a crystal that really has none."], "caution": "Some of these results are doubtful; see the notes after them.", "values": {"curie_temperature_K": null, "mean_field_temperature_K": null, "curie_weiss_temperature_K": -181, "model_keeps_the_order": false, "magnon_bandwidth_meV": null, "mean_spins_with_what_they_induce_μB": {"Co": 2.0}, "chief_couplings": [{"pair": "Co–Co", "distance_Å": 4.22, "neighbours": 4, "J_meV": -21.7}, {"pair": "Co–Co", "distance_Å": 5.97, "neighbours": 4, "J_meV": 0.9}, {"pair": "Co–Co", "distance_Å": 8.39, "neighbours": 2, "J_meV": 8.4}, {"pair": "Co–Co", "distance_Å": 8.44, "neighbours": 4, "J_meV": 0.9}, {"pair": "Co–Co", "distance_Å": 9.39, "neighbours": 8, "J_meV": 1.7}]}, "structure": {"cell": {"a": 4.221, "c": 8.386}, "sites": [["Cu", "1a", 0, 0, 0], ["Mg", "1c", 0.5, 0.5, 0], ["Mg", "1d", 0.5, 0.5, 0.5], ["Mg", "4i", 0, 0.5, 0.2481], ["Co", "1b", 0, 0, 0.5], ["O", "2e", 0, 0.5, 0.5], ["O", "2f", 0, 0.5, 0], ["O", "2g", 0, 0, 0.2495], ["O", "2h", 0.5, 0.5, 0.2501]], "relaxed_in": "r²SCAN+U (U = 2.3 eV on Co)", "starting_structure": "a calculated one from the Materials Project"}, "ground_state": {"method": "r²SCAN+U", "program": "dft", "energy_above_hull_meV_per_atom": 21, "magnetic_order": "ferrimagnetic"}, "notes_on_the_results": {"notes": ["An oxide or a halide without a gap is often a false metal, whose couplings can be far from the real crystal's.", "In this calculation it is a metal. The moment on Cu (0.57 μB) counts as induced, and not as a spin. Induced moments are by Hirshfeld's partitioning.", "All of one atom's couplings add up to: Co −46.8 meV. The model fades them out between 12 and 24 Å, and each sum is of the faded ones, though the chief couplings are given whole.", "Cooled in UppASD, the model ends in another collinear order, 74 meV per spin below this order. In that state the Co–Co pairs at 4.22 Å that are parallel in this order have a mean cosine of −1.00, and the Co–Co pairs at 9.39 Å that are parallel in this order have a mean cosine of −1.00.", "In a classical Monte Carlo (UppASD) the cooled state orders at 261 K, against 394 K in mean field. Since that state isn't the collinear order that was calculated, neither of its temperatures is given as a value. Couplings from small turns may not hold so far from the calculated order, so they suggest only that turning some spins would lower it.", "The response is on a k-mesh of 576 points, with a smearing of 0.1 eV.", "A metal's distant couplings converge slowly. In our test on 142 metals of up to 16 atoms, by the force theorem, a k-mesh 1.5 times as fine, with the couplings faded out by 36 Å, changed the mean-field temperature by a median 1%. It changed those stiffnesses and magnon speeds that we would give as values by a median 3%, and one in ten by over 14%, and it reversed the order's stability against small turns in 9 of the metals.", "The remaining notes are on the crystal's structure and ground state.", "The ground state's Fermi level lies about 1.2 eV below a gap of about 0.4 eV, with 1 hole between them for every 16 atoms.", "The crystal comes out as a metal with its U, which suits insulators: a U favours moments, and an order of charges or orbitals that would open a gap can be missed."]}, "run_times": {"this_property": ["r²SCAN single point (16 atoms, 100 k-points, spin-polarised, light settings): 31 s on 4 vCPUs (AMD EPYC).", "r²SCAN single point with exchange couplings (16 atoms, 576 k-points, spin-polarised): 22 min on 8 vCPUs (Intel Xeon).", "UppASD, classical Heisenberg Monte Carlo temperature scan with the model's ground state (1 spin and 188 couplings per cell, supercells of some thousands of spins): 5.2 min on 2 vCPUs (Intel Xeon).", "Together these used 3.2 vCPU-hours."]}}